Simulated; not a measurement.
{"material": "amorphous SiO₂/largely crystalline HfO₂ with an oxide layer of 50% Hg and 50% Lu", "family": "dipole layers between amorphous silica and largely crystalline hafnia", "design": {"dopant": "Lu", "codopant": "Hg", "share": 50}, "added_cations_1e14_per_cm2": {"Hg": 3.63, "Lu": 3.63}, "method": "Learned potentials made this structure. NEP89 quenched the two films, and PET-MAD relaxed them, and then, with every mass set to 25 u, melted the middle of the stack at 5000 K, held it at 3200 K for 4.5 ps, cooled it to 1400 K in 9 ps and then to 100 K, and relaxed it. r²SCAN at 500 eV (PAW, Γ point, dipole correction) then relaxed it for up to 12 steps, towards 0.12 eV/Å. Atoms tagged 0 stayed where the potentials put them, and those tagged 2 moved as one body. The undoped stacks' and crystalline oxides' values were calculated beforehand in the DFT code, with the same PAW files. A threshold shift is the vacuum step of a blank, which is the same stack with a layer of HfO₂, less this stack's.", "check_against_measurements": "This method missed its check: for six elements, differences between mean shifts were 0.32 V off, where 0.25 was allowed and predicting no change gives 0.44. That supports a large change's direction, and not its size. The other quantities are unchecked. No measured shift was compared for Hg. No measured shift was compared for Lu.", "limits": "There is no silicon channel, gate metal or fixed charge, and the layer was put at the interface by hand. The potentials have no explicit long-range electrostatics. PET-MAD's energies favour large dipoles more than r²SCAN's do, so it probably exaggerates differences between layers. The slab's free faces can set its gap. The melt's height is fixed by an assumed volume for each oxide, which the added thickness mostly repeats.", "note": "This is one small glass. Its step scatters from glass to glass by 0.6 to 1.2 V, depending on the layer, so only the mean of many is a prediction. A state's shares are as the DFT code divides it among the atoms, and another division would give other shares.", "zero_of_the_shifts": "The blank only adds HfO₂ to HfO₂, which should shift nothing, yet its vacuum step lies 0.26 ± 0.05 V from that of the stack with no layer, for an unknown cause. So the zero of these shifts is unsure by about that much, and those from the blank were mostly more negative than the measured ones.", "r2SCAN": {"vacuum_step_hafnia_less_silica_eV": -1.435, "slab_gap_eV": 2.496, "highest_filled_state_shares": {"Si": 0.02, "O": 0.92, "Hf": 0.02, "Lu": 0.02, "Hg": 0.02}, "lowest_empty_state_shares": {"Si": 0.04, "O": 0.47, "Hf": 0.0, "Lu": 0.01, "Hg": 0.48}, "threshold_shift_V": -0.073, "largest_force_left_eV_per_angstrom": 0.125, "dopants": {"Hg": {"effective_coordination_number": 2.31, "oxygen_bond_angstrom": 2.085, "share_of_its_oxygens_on_Si": 0.57, "share_of_its_oxygens_on_Hf": 0.29}, "Lu": {"effective_coordination_number": 5.3, "oxygen_bond_angstrom": 2.191, "share_of_its_oxygens_on_Si": 0.35, "share_of_its_oxygens_on_Hf": 0.7}}, "Si_O_Si_bridges": 42, "oxygens_on_one_Si": 12, "O_O_bonds": 0}, "structure_from_the_learned_potentials": {"cell_angstrom": [10.5, 10.5, 29.0], "elements": "Si O O O O O O Si O Si O O Si O Si Si O O O O O O O Si O Si Si Si O Si O O Si O Si O O O Si Si O O O O O O Si Si O O O O O O Si Si O O O O O Si Si O O O O Si O Si O Si O Hf Hf O Hf Hf Hf O O Hf Hf O O Hf Hf O Hf O O O O O O O Hf O Hf Hf O O O Hf O O O O O O Hf O O Hf O O O Hf O O O Hf O O O Hf O Hf O O O O O O O Hf Hf O Hf Hf O O O O O O Lu O O O Hg Lu Hg O O O Hg Hg Lu Lu O O", "tags": "000101010101000101100110101010011100000101101001111000110010110010111110122221212221221211212122211112212211221111111222222112211121212112212111111111111111111111", "positions_angstrom": [[4.192, 7.309, 6.35], [10.113, 2.678, 7.026], [5.676, 0.878, 5.228], [0.774, 4.623, 13.29], [7.445, 2.252, 6.734], [4.528, 5.695, 14.509], [2.158, 2.069, 6.505], [5.607, 9.849, 11.099], [2.629, 6.923, 6.123], [3.501, 9.057, 12.796], [1.363, 6.406, 8.451], [2.085, 5.336, 10.645], [7.486, 5.762, 8.684], [6.693, 7.176, 8.571], [5.198, 10.013, 6.047], [7.974, 0.378, 9.828], [8.448, 8.192, 6.484], [7.457, 5.278, 10.254], [0.222, 9.649, 11.555], [10.499, 6.681, 6.083], [5.989, 3.708, 5.36], [3.74, 3.376, 10.227], [0.283, 7.243, 10.609], [3.377, 1.341, 7.3], [2.39, 8.238, 11.938], [1.363, 6.176, 6.823], [5.286, 5.816, 15.96], [5.959, 2.256, 6.11], [7.483, 1.349, 13.787], [1.162, 3.162, 7.186], [6.44, 9.789, 7.068], [8.983, 5.596, 12.43], [0.786, 5.914, 9.863], [8.537, 0.602, 11.354], [8.837, 1.728, 7.331], [5.156, 6.067, 5.991], [8.263, 9.516, 8.887], [6.666, 4.734, 7.73], [5.213, 7.354, 9.188], [10.219, 5.844, 13.424], [4.788, 8.552, 5.444], [4.09, 5.235, 12.168], [4.606, 5.937, 9.755], [4.737, 2.256, 7.21], [6.325, 0.38, 10.041], [1.644, 3.34, 8.742], [6.424, 5.077, 6.136], [7.903, 0.088, 12.854], [6.643, 9.688, 12.329], [6.443, 6.372, 12.476], [10.067, 4.862, 9.877], [8.926, 6.031, 8.001], [8.643, 1.626, 8.938], [3.774, 10.405, 6.716], [3.653, 4.976, 10.638], [7.463, 5.22, 11.91], [4.245, 7.67, 7.948], [7.83, 5.786, 5.636], [4.18, 10.201, 11.812], [1.404, 4.589, 6.5], [9.764, 6.079, 14.972], [0.781, 8.198, 11.79], [8.938, 6.659, 6.49], [8.978, 0.225, 6.718], [4.603, 4.742, 16.942], [2.813, 1.052, 8.798], [0.265, 7.404, 13.195], [2.524, 2.376, 9.753], [1.631, 1.937, 11.051], [4.928, 6.323, 13.05], [7.036, 3.86, 12.625], [8.029, 9.513, 7.276], [9.611, 9.449, 18.226], [9.656, 1.387, 23.345], [4.408, 9.22, 22.244], [0.909, 7.782, 23.769], [6.157, 1.385, 23.346], [0.81, 2.884, 18.507], [9.656, 6.636, 23.344], [4.308, 9.501, 20.098], [2.658, 8.104, 21.952], [7.906, 9.223, 22.247], [2.657, 6.633, 23.341], [4.475, 4.267, 20.074], [0.904, 5.341, 23.711], [0.907, 3.97, 22.243], [9.643, 5.555, 19.648], [7.902, 5.343, 23.718], [2.656, 0.351, 19.525], [1.02, 9.433, 19.972], [7.908, 2.536, 23.771], [2.479, 4.036, 18.164], [6.157, 2.856, 21.956], [4.7, 6.748, 19.594], [7.908, 7.785, 23.772], [4.406, 7.782, 23.77], [7.906, 3.973, 22.246], [2.636, 6.967, 18.139], [8.512, 5.613, 16.513], [6.048, 0.216, 19.662], [7.914, 9.51, 20.142], [2.657, 2.853, 21.95], [4.405, 2.532, 23.77], [4.364, 8.143, 18.244], [7.902, 0.094, 23.72], [9.645, 0.134, 21.76], [9.706, 6.853, 18.002], [9.76, 4.314, 17.968], [0.909, 2.532, 23.769], [2.652, 0.129, 21.759], [2.72, 5.484, 19.566], [7.137, 5.062, 17.928], [6.182, 9.278, 18.213], [4.1, 2.838, 17.318], [3.491, 2.538, 15.4], [0.889, 6.639, 19.859], [2.21, 1.502, 17.668], [0.908, 9.22, 22.243], [9.656, 8.108, 21.956], [6.152, 0.133, 21.76], [0.904, 0.091, 23.713], [4.407, 3.971, 22.243], [2.654, 5.379, 21.758], [9.689, 1.704, 18.008], [7.644, 1.409, 19.501], [6.157, 6.634, 23.345], [6.151, 5.382, 21.758], [6.216, 5.39, 19.699], [0.907, 1.467, 19.935], [8.056, 7.679, 16.394], [4.407, 0.091, 23.715], [0.599, 0.761, 14.888], [6.158, 8.107, 21.956], [4.463, 1.404, 19.047], [9.645, 5.383, 21.759], [8.016, 8.258, 18.385], [9.543, 0.403, 19.614], [9.657, 2.858, 21.956], [2.657, 1.384, 23.343], [0.926, 8.112, 18.364], [4.407, 5.34, 23.714], [7.826, 6.8, 19.771], [7.937, 4.148, 20.142], [0.838, 4.17, 20.12], [5.271, 8.473, 10.314], [4.54, 7.879, 13.159], [9.667, 8.363, 15.093], [8.411, 3.519, 15.788], [8.866, 9.666, 13.741], [0.86, 8.703, 16.335], [1.067, 0.6, 12.805], [6.667, 3.112, 14.573], [10.399, 3.163, 10.897], [6.775, 5.366, 15.424], [2.809, 9.502, 17.955], [2.93, 9.795, 14.106], [2.231, 3.732, 14.389], [9.698, 2.084, 15.273], [2.154, 10.367, 15.995], [7.83, 2.938, 18.027], [6.026, 2.427, 16.843], [5.132, 7.279, 16.629]]}, "structure_after_r2SCAN": {"cell_angstrom": [10.5, 10.5, 29.0], "elements": "Si O O O O O O Si O Si O O Si O Si Si O O O O O O O Si O Si Si Si O Si O O Si O Si O O O Si Si O O O O O O Si Si O O O O O O Si Si O O O O O Si Si O O O O Si O Si O Si O Hf Hf O Hf Hf Hf O O Hf Hf O O Hf Hf O Hf O O O O O O O Hf O Hf Hf O O O Hf O O O O O O Hf O O Hf O O O Hf O O O Hf O O O Hf O Hf O O O O O O O Hf Hf O Hf Hf O O O O O O Lu O O O Hg Lu Hg O O O Hg Hg Lu Lu O O", "tags": "000101010101000101100110101010011100000101101001111000110010110010111110122221212221221211212122211112212211221111111222222112211121212112212111111111111111111111", "positions_angstrom": [[4.192, 7.309, 6.35], [10.113, 2.678, 7.026], [5.676, 0.878, 5.228], [0.937, 4.64, 13.128], [7.445, 2.252, 6.734], [4.452, 5.882, 14.52], [2.158, 2.069, 6.505], [5.687, 9.837, 11.054], [2.629, 6.923, 6.123], [3.513, 9.076, 12.617], [1.363, 6.406, 8.451], [2.15, 5.37, 10.64], [7.486, 5.762, 8.684], [6.693, 7.176, 8.571], [5.198, 10.013, 6.047], [7.978, 0.383, 9.804], [8.448, 8.192, 6.484], [7.505, 5.288, 10.244], [0.142, 9.616, 11.261], [10.499, 6.681, 6.083], [5.989, 3.708, 5.36], [3.754, 3.354, 10.205], [0.231, 7.131, 10.511], [3.377, 1.341, 7.3], [2.392, 8.384, 11.663], [1.363, 6.176, 6.823], [5.384, 5.895, 15.868], [5.959, 2.256, 6.11], [7.161, 1.288, 13.664], [1.162, 3.162, 7.186], [6.44, 9.789, 7.068], [9.033, 5.58, 12.417], [0.809, 5.783, 9.828], [8.556, 0.769, 11.316], [8.837, 1.728, 7.331], [5.156, 6.067, 5.991], [8.263, 9.516, 8.887], [6.666, 4.734, 7.73], [5.213, 7.354, 9.188], [10.387, 5.846, 13.249], [4.788, 8.552, 5.444], [4.157, 5.148, 12.182], [4.651, 5.939, 9.791], [4.737, 2.256, 7.21], [6.351, 0.414, 10.017], [1.644, 3.34, 8.742], [6.424, 5.077, 6.136], [7.879, 0.175, 12.788], [6.843, 9.572, 12.165], [6.482, 6.336, 12.489], [10.144, 4.694, 9.845], [8.926, 6.031, 8.001], [8.643, 1.626, 8.938], [3.774, 10.405, 6.716], [3.692, 4.938, 10.632], [7.514, 5.2, 11.89], [4.245, 7.67, 7.948], [7.83, 5.786, 5.636], [4.312, 10.256, 11.795], [1.404, 4.589, 6.5], [10.038, 6.106, 14.813], [0.791, 8.193, 11.544], [8.938, 6.659, 6.49], [8.978, 0.225, 6.718], [4.894, 4.953, 17.105], [2.813, 1.052, 8.798], [0.332, 7.454, 12.988], [2.493, 2.374, 9.766], [1.584, 1.996, 11.03], [4.948, 6.32, 13.009], [7.084, 3.805, 12.519], [8.029, 9.513, 7.276], [9.575, 9.47, 17.786], [9.688, 1.372, 22.898], [4.44, 9.205, 21.798], [0.941, 7.766, 23.322], [6.188, 1.37, 22.899], [0.895, 2.962, 18.086], [9.688, 6.621, 22.897], [4.368, 9.526, 19.686], [2.69, 8.088, 21.505], [7.937, 9.208, 21.801], [2.689, 6.618, 22.894], [4.48, 4.196, 19.593], [0.935, 5.325, 23.264], [0.939, 3.954, 21.796], [9.599, 5.577, 19.212], [7.934, 5.328, 23.271], [2.724, 0.423, 19.163], [1.015, 9.458, 19.545], [7.94, 2.52, 23.325], [2.481, 4.213, 17.678], [6.189, 2.84, 21.509], [4.616, 6.774, 19.296], [7.94, 7.769, 23.325], [4.438, 7.766, 23.323], [7.937, 3.958, 21.799], [2.658, 7.097, 17.698], [8.562, 5.624, 16.102], [6.149, 0.31, 19.259], [7.942, 9.518, 19.709], [2.689, 2.838, 21.504], [4.436, 2.517, 23.323], [4.368, 8.247, 17.972], [7.934, 0.079, 23.273], [9.677, 0.119, 21.314], [9.688, 6.923, 17.629], [9.884, 4.359, 17.534], [0.941, 2.516, 23.322], [2.684, 0.114, 21.312], [2.733, 5.592, 19.13], [7.385, 5.143, 17.61], [6.192, 9.416, 17.811], [4.234, 2.986, 17.245], [4.123, 2.999, 15.142], [0.907, 6.656, 19.411], [2.414, 1.685, 17.262], [0.939, 9.204, 21.797], [9.687, 8.093, 21.51], [6.184, 0.118, 21.313], [0.935, 0.076, 23.266], [4.438, 3.956, 21.796], [2.685, 5.364, 21.312], [9.825, 1.72, 17.571], [7.79, 1.431, 19.155], [6.189, 6.618, 22.898], [6.183, 5.367, 21.311], [6.166, 5.411, 19.206], [0.992, 1.495, 19.495], [8.075, 7.673, 15.95], [4.439, 0.075, 23.269], [1.138, 1.492, 14.422], [6.19, 8.091, 21.51], [4.492, 1.481, 18.832], [9.676, 5.368, 21.312], [7.958, 8.286, 17.955], [9.627, 0.403, 19.183], [9.688, 2.842, 21.51], [2.689, 1.369, 22.896], [0.896, 8.157, 17.965], [4.438, 5.324, 23.268], [7.755, 6.857, 19.375], [7.954, 4.154, 19.713], [0.852, 4.185, 19.696], [5.279, 8.498, 10.276], [4.514, 7.858, 12.926], [9.713, 8.386, 14.797], [8.393, 3.515, 15.447], [9.032, 9.986, 13.67], [0.849, 8.903, 15.967], [0.805, 0.435, 12.656], [6.433, 3.073, 14.446], [10.046, 2.865, 10.783], [6.746, 5.34, 15.159], [2.86, 9.629, 17.571], [2.931, 9.747, 13.941], [2.576, 3.893, 14.127], [9.952, 2.455, 14.856], [2.16, 10.523, 15.69], [8.001, 2.974, 17.709], [6.124, 2.472, 16.796], [5.407, 7.365, 16.518]]}, "run_times": ["melt and quench of 2 cells with the learned potential PET-MAD, 64 runs (162 atoms): 2,402 to 5,779 s each on 4 vCPUs (AMD EPYC, Intel Xeon).", "r²SCAN relaxation, 122 runs (162 atoms): 155 to 1,559 s each on 16 vCPUs (AMD EPYC, Intel Xeon).", "HSE06 single point, 3 runs (162 atoms): 502 to 911 s each on 16 vCPUs (AMD EPYC, Intel Xeon)."]}